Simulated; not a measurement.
{"formula": "CsHSeO4", "space_group": "P2_1/c", "property": "Seebeck coefficient against doping and temperature", "of": {"carriers": "holes"}, "method": {"name": "Boltzmann equation at a constant relaxation time, on r²SCAN's bands with spin–orbit coupling", "program": "The DFT code and BoltzTraP2 26.3.1", "known_error": "In our only tests with gaps over 1 eV in r²SCAN, on three oxides and TiCoSb, whose gaps reach 2.2 eV, it fell short of all 14 measured coefficients, typically by a third. Our checks add no k-points between the lines that a note describes, so a value can occasionally be off by several times what they show, above all where many bands cross near an edge, as in a supercell."}, "notes": ["Each mass is that of one parabolic band with as many holes and the same conductivity or Seebeck coefficient.", "The values without an axis are for grains of all orientations side by side. In so low a symmetry the axes are the conductivity's principal ones, which are found anew at each doping and temperature.", "While one sign of carrier conducts, the coefficient depends on how the relaxation time changes with energy, and not on its length. The second set of values has scattering in proportion to the density of states, which in doped crystals missed measurements by more, nearly always falling short, and sometimes had the wrong sign.", "Doping only moves the Fermi level in the static crystal's bands, which is crude at 10²¹ per cm³. Phonon drag and polarons are left out, and whether the crystal can be so doped or so heated isn't calculated.", "The remaining notes are on the crystal's structure and ground state.", "The gap in r²SCAN is typically 20 to 30% too narrow, by our tests."], "caution": "Some of these results are doubtful; see the notes after them.", "structure": {"cell": {"a": 8.008, "b": 8.534, "c": 7.765, "beta": 111.24}, "sites": [["Cs", "4e", 0.2082, 0.1285, 0.2075], ["H", "4e", 0.3915, 0.7065, 0.9656], ["Se", "4e", 0.2548, 0.627, 0.2237], ["O", "4e", 0.1097, 0.734, 0.6396], ["O", "4e", 0.1779, 0.0177, 0.8078], ["O", "4e", 0.3516, 0.5671, 0.0817], ["O", "4e", 0.4358, 0.7097, 0.4003]], "relaxed_in": "r²SCAN", "starting_structure": "a calculated one from the Materials Project"}, "values": {"net_doping_per_cm3": [1e+18, 1e+19, 1e+20, 1e+21], "seebeck_coefficient_microvolt_per_K": {"300 K": [784, 586, 387, 191], "600 K": [834, 635, 436, 237], "900 K": [856, 658, 459, 259]}, "seebeck_coefficient_with_scattering_by_density_of_states_microvolt_per_K": {"300 K": [761, 563, 365, 170], "600 K": [825, 626, 428, 230], "900 K": [852, 654, 455, 256]}, "seebeck_coefficient_by_axis_microvolt_per_K": {"best conducting": {"300 K": [764, 566, 367, 167], "600 K": [808, 610, 411, 210], "900 K": [832, 634, 435, 235]}, "second": {"300 K": [823, 625, 427, 235], "600 K": [863, 664, 466, 266], "900 K": [871, 672, 474, 272]}, "third": {"300 K": [840, 642, 443, 240], "600 K": [879, 681, 482, 283], "900 K": [918, 720, 521, 323]}}, "conductivity_over_relaxation_time_1e18_per_ohm_m_s": {"300 K": [0.0011, 0.011, 0.11, 1.0], "600 K": [0.00065, 0.0065, 0.064, 0.6], "900 K": [0.00046, 0.0046, 0.046, 0.44]}, "conductivity_over_relaxation_time_by_axis_1e18_per_ohm_m_s": {"best conducting": {"300 K": [0.0023, 0.023, 0.23, 2.0], "600 K": [0.0011, 0.011, 0.11, 0.98], "900 K": [0.00069, 0.0069, 0.069, 0.64]}, "second": {"300 K": [0.00092, 0.0092, 0.091, 0.86], "600 K": [0.0007, 0.007, 0.07, 0.68], "900 K": [0.00055, 0.0055, 0.055, 0.54]}, "third": {"300 K": [0.00018, 0.0018, 0.018, 0.19], "600 K": [0.00015, 0.0015, 0.015, 0.15], "900 K": [0.00014, 0.0014, 0.014, 0.13]}}, "fermi_level_below_the_valence_band_top_eV": {"300 K": [-0.19, -0.13, -0.07, -0.01], "600 K": [-0.43, -0.31, -0.2, -0.07], "900 K": [-0.68, -0.5, -0.33, -0.14]}, "conductivity_mass_in_electron_masses": {"300 K": [25, 25, 25, 28], "600 K": [43, 43, 44, 47], "900 K": [61, 61, 61, 64]}, "seebeck_mass_in_electron_masses": {"300 K": [9.5, 9.5, 9.4, 8.9], "600 K": [7.0, 7.0, 6.9, 6.6], "900 K": [5.5, 5.5, 5.5, 5.3]}, "highest_power_factor_over_relaxation_time_1e10_W_per_m_K2_s": {"300 K": 3.7, "600 K": 3.4, "900 K": 2.9}, "doping_at_that_power_factor_per_cm3": {"300 K": 1e+21, "600 K": 1e+21, "900 K": 1e+21}, "seebeck_coefficient_at_that_power_factor_microvolt_per_K": {"300 K": 191, "600 K": 237, "900 K": 259}, "gap_of_these_bands_eV": 4.7}, "ground_state": {"method": "r²SCAN", "program": "dft", "energy_above_hull_meV_per_atom": 0, "magnetic_order": "none"}, "notes_on_the_results": {"notes": ["The holes are so heavy that they may hop rather than move in bands, which the calculation assumes.", "The bands have a gap of 4.70 eV, against a gap of 4.70 eV without spin–orbit coupling.", "Within 0.3 eV of their top, the valence bands have maxima at the zone-boundary point k = (0.5, 0, 0) (one valley), at Γ (one valley, 0.03 eV lower), at the zone-boundary point k = (0.5, 0, −0.5) (one valley, 0.08 eV lower), at Γ (one valley, 0.22 eV lower) and further off at other points. Here k is in the reciprocal axes of the conventional cell. Valleys with a barrier of under 15 meV between them count as one. Where two bands cross, the interpolation can make the crossing look like a valley.", "The sums count the calculated bands' states within 1.2 eV of the band edges, with BoltzTraP2's limit on the Fermi function's argument (fd._FD_XMAX) set to 60. For the second set, our script finds the mean squared velocity at each energy in bins of 0.005 meV, on up to eight randomly shifted k-meshes.", "BoltzTraP2 interpolated the bands from 321 k-points that symmetry leaves distinct, and misses further points near the edges by about 1 meV. The crystal's lattice planes lie up to 8.5 Å apart, so each k-point near a band edge was put on a line of 12 across the zone, at right angles to those planes. As a check, the sums were repeated with lines of half as many, and with a Fourier series that is smoother from one line to the next, each time with other random shifts. That changes the given tables of Seebeck coefficients and conductivities by 2% or less, with a coefficient's size taken as at least 86 μV/K and at most 500.", "The highest power factor is sought among the dopings of 10¹⁷ to 10²¹ per cm³ that give the coefficient the carriers' own sign, and leave the Fermi level within 0.5 eV of the gap. At 300, 600 and 900 K it is still rising at one of those limits."]}, "run_times": {"this_property": ["r²SCAN+SOC single point with band energies, 3 runs (28 atoms, 3×3×3 k-mesh): from 32 s (bands at 26 k-points) to 71 s (bands at 74 k-points) on 16 vCPUs, summing to 2.5 min.", "r²SCAN+SOC single point with band energies, 2 runs (28 atoms, 3×3×3 k-mesh, bands at 113 k-points): 3.1 to 8.6 min each on 16 vCPUs (Intel Xeon).", "BoltzTraP2, band interpolation and Boltzmann transport, 3 runs (28 atoms, 23 bands): from 22 s (321 irreducible k-points) to 29 s (205 irreducible k-points) on 4 vCPUs (AMD EPYC), summing to 77 s.", "BoltzTraP2, band interpolation and search for valleys (28 atoms, 23 bands, 101 irreducible k-points): 2 s on 4 vCPUs (AMD EPYC).", "Together these used 3.9 vCPU-hours."]}}